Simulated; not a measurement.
{"formula": "SrCdSbBr", "space_group": "R-3m", "property": "relaxed structure and formation energy", "method": {"name": "r²SCAN+rVV10", "program": "dft", "known_error": "On layered crystals in our tests, it missed measured formation enthalpies by 0.08 eV per atom and volumes by 1.9% on average. Its competing phases and elements may have used any of our builds. Put on one zero, their energies agreed within 0.13 meV per atom in nine of ten, but about one magnetic run in fifty ended in another state."}, "notes": ["A learned potential took the relaxation's first steps, and DFT finished it. No distortion of lower symmetry was looked for, except any that an order of spins or orbitals brings, so the crystal may be unstable against one.", "The values with spin–orbit coupling rest on a further run, with no atom moved. All the others leave it out.", "The hull is built from a list of measured and predicted phases of these elements, in the same method. Most of those were relaxed by a learned potential and then loosely by DFT, which in a few left the potential's cell as it was.", "Our list of phases has no other structure of this formula, so none was compared.", "Without spin–orbit coupling, a narrow gap in r²SCAN+rVV10 of a compound of Sb, Te, Hg or Tl can be too wide as well as too narrow.", "With spin–orbit coupling a gap in r²SCAN+rVV10 is usually too narrow, so it needn't be nearer the real one than the gap without."], "structure": {"cell": {"a": 4.735, "c": 39.291}, "sites": [["Sr", "6c", 0, 0, 0.1003], ["Cd", "6c", 0, 0, 0.3073], ["Sb", "6c", 0, 0, 0.3829], ["Br", "6c", 0, 0, 0.1981]], "relaxed_in": "r²SCAN+rVV10", "before_relaxation": {"source": "a calculated one from the Alexandria database", "space_group": "R-3m", "cell": {"a": 4.758, "c": 42.004}, "sites": [["Sr", "6c", 0, 0, 0.0953], ["Cd", "6c", 0, 0, 0.3087], ["Sb", "6c", 0, 0, 0.3806], ["Br", "6c", 0, 0, 0.2036]]}}, "values": {"formation_energy_eV_per_atom": -1.282, "energy_above_hull_meV_per_atom": 25, "cohesive_energy_eV_per_atom": 3.17, "band_gap_eV": 0.7, "gap_is_direct": false, "least_direct_gap_eV": 0.72, "density_g_per_cm3": 5.25, "volume_Å3_per_atom": 31.78, "magnetic_order": "none", "formation_energy_with_spin_orbit_eV_per_atom": -1.28, "band_gap_with_spin_orbit_eV": 0.51, "least_direct_gap_with_spin_orbit_eV": 0.53, "dimensions_of_bonding": 2, "is_polar": false, "nearest_neighbours_Å": {"Cd–Sb": 2.89, "Sr–Br": 3.06}, "neighbours": {"Sr": "4 Br (3 at 3.06 and 1 at 3.84 Å) and 3 Sb at 3.38 Å [SrBr₄, all to one side, with angles of 63 and 101°]", "Cd": "4 Sb (3 at 2.89 and 1 at 2.97 Å) and 3 Cd at 3.42 Å", "Sb": "4 Cd (3 at 2.89 and 1 at 2.97 Å) and 3 Sr at 3.38 Å", "Br": "4 Sr (3 at 3.06 and 1 at 3.84 Å) [BrSr₃ trigonal pyramid]"}, "shortest_distances_of_other_pairs_Å": {"Sr–Cd": 4.0}, "lowest_mixture_of_other_formulas": [{"formula": "SrCd2Sb2", "space_group": "P-3m1", "share_of_atoms": 0.625, "formation_energy_eV_per_atom": -0.637, "structure_is_from": "the Materials Project"}, {"formula": "SrBr2", "space_group": "P4/n", "share_of_atoms": 0.375, "formation_energy_eV_per_atom": -2.424, "structure_is_from": "the Materials Project"}], "energy_above_that_mixture_meV_per_atom": 25}, "notes_on_the_results": {"notes": ["Through its 4 Br, Sr shares edges with 3 Sr, and corners with 6 Sr (Sr–Br–Sr 101°). That count leaves out Cd and Sb.", "The strongest bonds, judged by their lengths, form layers, and the shortest contact between those is Br–Br at 3.69 Å.", "The formation energy is relative to fcc Sr (ferromagnetic in r²SCAN+rVV10, unlike the real metal; the moments lower that metal by about 8 meV per Sr atom), hcp Cd, rhombohedral Sb and solid Br₂.", "No moments survive from a start with parallel spins.", "The band gap is indirect, from Γ to the zone-boundary point k = (0, 0, 1.5). At their nearest, the two edges' k-points lie 0.24 Å⁻¹ apart. The least direct gap lies at the zone-boundary point k = (0, 0, 1.5). Here k is in the reciprocal axes of the conventional cell."]}, "run_times": {"relaxation_and_ground_state": ["The learned potential PET-MAD, first guess at the structure, which DFT may not use (8 atoms): 18 s on 4 vCPUs (AMD EPYC).", "r²SCAN+rVV10 single point, 3 runs (8 atoms): from 8 s (200 k-points) to 17 s (64 k-points) on 4 vCPUs (Intel Xeon), summing to 34 s.", "r²SCAN+rVV10 relaxation, 2 runs (8 atoms): 7 s (169 k-points, 2 steps) and 13 s (100 k-points, 8 steps) on 16 vCPUs.", "r²SCAN+rVV10 single point with band energies (8 atoms, 100 k-points, bands at 80 k-points): 8 s on 16 vCPUs (AMD EPYC).", "r²SCAN+rVV10 single point with band energies (8 atoms, 100 k-points, bands at 8 k-points): 8 s on 4 vCPUs (AMD EPYC).", "r²SCAN+rVV10+SOC single point with band energies, 2 runs (8 atoms, 64 k-points): 6 s (bands at 6 k-points) and 10 s (with a search for the band edges over many further k-points) on 16 vCPUs (AMD EPYC).", "Together these used 16 vCPU-minutes."]}}